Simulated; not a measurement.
{"formula": "BaIr2SnSb", "space_group": "P2_1/m", "property": "Mössbauer parameters", "of": {"nucleus": "121Sb"}, "method": {"name": "r²SCAN", "program": "dft", "known_error": "In our tests its isomer shifts missed 16 measured ones by 0.5 mm/s on average, and its quadrupole couplings missed 83 measured ones of various elements, three of them Sb's, by 10% in the median."}, "notes": ["The parameters are for atoms at rest. Velocities are for the γ ray of 37.13 keV. The coupling is eQVzz, for the ground level's tabulated quadrupole moment Q of −543 mb (Stone, IAEA, INDC(NDS)-0833, 2021).", "The isomer shift is against InSb, from the density at the nucleus by a straight line that is fitted to the measured shifts of 16 sites. In our tests that line put InSb itself at +0.47 mm/s, and not at zero. How well it ranks similar crystals hasn't been tested.", "Spin–orbit coupling is left out, which can move the gradients at and beside Ir, Sn and Sb. In our tests it moved some heavy elements' by next to nothing, and Bi's in Bi₂Se₃ by over half."], "values": {"sites": {"Sb": {"isomer_shift_mm_per_s": 1.77, "quadrupole_coupling_mm_per_s": -3.66, "Vzz_1e21_V_per_m2": 8.35, "asymmetry": 0.3, "Vzz_axis": "at 84° to its shortest bond (to Ir)"}}}, "structure": {"cell": {"a": 4.74, "b": 4.597, "c": 10.7, "beta": 91.88}, "sites": [["Ba", "2e", 0.2369, 0.25, 0.2472], ["Ir", "2e", 0.2632, 0.25, 0.6295], ["Ir", "2e", 0.8134, 0.25, 0.0059], ["Sn", "2e", 0.7528, 0.25, 0.5021], ["Sb", "2e", 0.295, 0.25, 0.8812]], "relaxed_in": "r²SCAN", "starting_structure": "a calculated one from the Open Quantum Materials Database"}, "ground_state": {"method": "r²SCAN", "program": "dft", "energy_above_hull_meV_per_atom": 76, "magnetic_order": "none"}, "notes_on_the_results": {"notes": ["By Löwdin's projections, Sb's valence shell holds 1.52 s and 3.31 p electrons, of which the p orbital along the axis of Vzz holds 1.07 electrons, and the two across it 1.12 each on average. These counts move charge from anions to cations, so they compare only between sites with like neighbours, and to about 0.03 electron. In our tests an imbalance of under 0.2 electron followed the gradient poorly. In a few test crystals an s electron was worth about −19 mm/s of shift, and a p electron +1."]}, "run_times": {"this_property": ["r²SCAN single point with electric field gradients, 2 runs (10 atoms): 24 s (784 k-points) and 42 s (1,690 k-points) on 16 vCPUs (AMD EPYC).", "r²SCAN single point (10 atoms, 384 k-points): 17 s on 16 vCPUs (AMD EPYC).", "Together these used 22 vCPU-minutes."]}}